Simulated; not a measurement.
{"formula": "HgAl2Se4", "space_group": "I-4", "property": "point defect", "of": {"defect": "Hg on Al's site", "site": ["Al", "2b", 0, 0, 0.5]}, "method": {"name": "HSE06 supercell at one k-point, with the atoms held where r²SCAN left them after a search in PBEsol, and corrected for its size", "program": "VASP 6.6.1, with our DFT code for the band gap and the permittivities, and pydefect 0.10.1 for the correction", "known_error": "This sort of defect wasn't checked systematically, but donors' levels deeper than 0.1 eV were 0.3 eV from measured ones on average, and anion vacancies' 0.5 eV; it binds localised holes less deeply than our study in r²SCAN, by up to 2 eV in the widest gaps."}, "notes": ["This Hg has no valence electron left to give once the defect's charge is −1, so at +1 and +3 the further holes are on the host's atoms. Only the nearest neighbours are listed, so longer bonds may be left out.", "The remaining notes are on the crystal's structure and ground state.", "The gap in r²SCAN is typically 20 to 30% too narrow, by our tests.", "With spin–orbit coupling a gap in r²SCAN is usually too narrow, so it needn't be nearer the real one than the gap without."], "caution": "Some of these results are doubtful; see the notes after them.", "values": {"host_band_gap_eV": 2.41, "stable_charges": [3, 1, -1], "further_charges_may_be_stable": true, "transition_levels": [{"charges": "+3/+1", "above_valence_band_eV": 0.38, "below_conduction_band_eV": 2.03}, {"charges": "+1/-1", "above_valence_band_eV": 0.65, "below_conduction_band_eV": 1.76}]}, "structure": {"cell": {"a": 5.811, "c": 10.819}, "sites": [["Hg", "2a", 0, 0, 0], ["Al", "2b", 0, 0, 0.5], ["Al", "2c", 0, 0.5, 0.25], ["Se", "8g", 0.2279, 0.2307, 0.6377]], "relaxed_in": "r²SCAN", "starting_structure": "a measured one from the Crystallography Open Database"}, "ground_state": {"method": "r²SCAN", "program": "our DFT code", "energy_above_hull_meV_per_atom": 0, "magnetic_order": "none"}, "notes_on_the_results": {"notes": ["Charges from +3 to −1 were calculated, in a supercell of 56 atoms whose images lie 11.6 Å apart. There, at one mean-value k-point, away from Γ, VASP relaxed 17 defect structures with PBEsol, and then, with r²SCAN, the best at each charge that the defect held. A relaxation stops, often at its first step in the second functional, once it is predicted to gain under 4 meV more in the first or 8 meV in the second, and that gain is counted. One that runs out of steps may have up to 50 meV left. The size correction (after Kumagai and Oba) uses a static permittivity of 10.0 to 11.5 by axis. Of two sites it is on the one that is lowest at a charge of −1, by 0.02 eV in PBEsol. Its other charges were started only there, and on another site its levels may differ.", "VASP then ran HSE06 on five of the defect's structures and on the perfect cell, with the atoms held. Those are the states that were stable in r²SCAN or might become so, and the hybrid hasn't tested any other charge. The valence-band top is the perfect cell's highest level, moved by r²SCAN's step from its k-point to the true top, and the gap of 2.4 eV is HSE06's by our DFT code. These values leave out spin–orbit coupling, which narrows the ground state's gap by 0.12 eV.", "As the Fermi level rises through the gap, the defect's charge goes from +3 to +1, then −1. (+3/+1) lies 0.38 eV above the valence-band top and 2.03 eV below the conduction-band bottom. It takes more than one electron at once, and there the charge +2 lies at most 0.38 eV higher (which is what a free hole adds to the charge of +1), so the size of any negative U isn't known. (+1/−1) lies 0.65 eV above the valence-band top and 1.76 eV below the conduction-band bottom. It takes more than one electron at once, but there the charge 0 lies 0.03 eV higher, so near that a negative U isn't shown.", "Counting from the valence-band top, the study from r²SCAN's energies, in the same gap, has (+3/+1) at 0.34 eV; (+1/0) unsettled at 0.34 eV; (0/−1) at 0.78 eV. That study's energy at a charge of 0 isn't plain r²SCAN's, whose self-interaction tends to spread a carrier. The trapped hole's energy is taken from its orbital, as calculated in the same structure without that carrier.", "At a charge of −1, it has 4 Se at 2.65 Å, where Al had 4 Se at 2.40 Å. At a charge of +1, it has 4 Se at 2.49 to 2.97 Å, where Al had 4 Se at 2.40 Å, and lies 0.9 Å off the site, and 3 Se atoms have moved 0.6 to 0.8 Å off their sites, and two Se have formed a bond of 2.45 Å. At a charge of +3, it has 3 Se at 2.59 to 2.68 Å, where Al had 4 Se at 2.40 Å (of which 1 Se is now 3.38 Å away), and lies 1.4 Å off the site, and 2 Se atoms have moved 0.7 to 1.0 Å off their sites, and two Se have formed a bond of 2.41 Å.", "With self-interaction taken out, the study in r²SCAN traps a hole 0.78 eV from the valence-band top, at a charge of 0. Methods can differ by half an eV or more on such a carrier, even on one structure.", "In the study in r²SCAN, the last hole at a charge of +3 is bound hardly more deeply, if at all, than one that traps itself in the perfect crystal, which gains 0.24 eV with its self-interaction avoided. So it may belong or pass to the host, and that charge may not be stable. HSE06 often makes so wide a gap too narrow, by a few tenths of an eV or, in the widest, by over 2 eV, so levels may lie further from one edge or both than is given, and one just inside the true gap may be missed.", "The remaining notes are on the crystal's structure and ground state.", "Learned potentials relaxed some other structures of this formula and put them higher, and DFT didn't calculate them, so one may still be lower."]}, "run_times": {"this_property": ["Our DFT code, r²SCAN single point (7 atoms, 4×4×4 k-mesh): 8 s on 4 vCPUs (Intel Xeon).", "Our DFT code, HSE06 single point with band energies (7 atoms, 4×4×4 k-mesh, bands at 1 k-point): 36 s on 16 vCPUs (Intel Xeon).", "Our DFT code, r²SCAN single point with band energies (7 atoms, 5×5×5 k-mesh, bands at 4 k-points): 9 s on 4 vCPUs (Intel Xeon).", "Our DFT code, r²SCAN DFPT Γ-point phonons, permittivity and Born charges with their ground state (7 atoms, 75 k-points, 7×7×7 k-mesh for the density and further k-points of its own for the field's response): 49 s on 16 vCPUs (AMD EPYC).", "pydefect, finite-size charge corrections, 25 runs: 2 to 3 s each on 4 vCPUs, summing to 56 s.", "Its runs, timed or not, include those on the perfect crystal, and the semilocal search for the defect's structures."]}}